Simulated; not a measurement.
{"film": "amorphous LaAlO₃", "gas": "H₂", "bond": "Al–O", "reaction": "Al–O + H₂ → Al–H + H–O", "method": "Plane-wave PAW DFT in VASP 6.6.1, at Γ, in fixed periodic cells with one molecule and no spin. The learned potential PET-MAD, with D3(BJ), proposed paths from each bond's roomiest sides, chose the bonds that DFT repeats, and chose the optimiser's steps. r²SCAN+rVV10 converged every minimum and saddle on its own forces at 400 eV, and relaxed down both sides of each saddle. Vibrations, and the energies that an outcome or a doubt quotes, are also at those settings. The other energies are single points at those structures, at 600 eV and with harder PAW datasets for most non-metals, in r²SCAN+rVV10, r²SCAN, rev-vdW-DF2 and PBE0-D3(BJ), of which the last three may prefer other structures. The top and the products were also tried as a triplet and with opposed spins, in r²SCAN+rVV10.", "cells": "The film is modelled by 6 periodic cells, with no surface, which were chosen from 8 for a low energy and a wide gap. First the learned potential PET-MAD-S 1.6 quenched them from the melt at a median of about 60 K/ps, with springs to keep hot anions from pairing. r²SCAN, in an earlier build of our DFT code, then aged each by keeping whichever of over 100 local disturbances lowered it, and r²SCAN+rVV10 relaxed it to zero stress. This record uses 3 of them, with their atoms relaxed again in VASP.", "atoms_in_a_cell": {"Al": 21, "La": 21, "O": 63}, "check_against_measurements": "These reactions missed our check against the literature, which is thin, and covers only H₂O and H₂ at Si–O, Ge–O, Si–Si and Si–N. With zero-point energies, r²SCAN+rVV10's lowest energies of reaction were 0.5 to 1.6 eV under four measured enthalpies, in silica, a sodium silicate and amorphous silicon, with one sign right. That mean error of 1.1 eV, or 530% of their size, misses both our first mark of 35% and the looser 0.3 eV that replaced it. Looking afterwards, we found each measured value between our lowest and typical ones, so these quickly made cells' most strained bonds are probably weaker than those that such measurements see. Only two of three measured orders were right, as H₂ came out harder to free from silicon than from its nitride. Two barriers met their mark of 25% on average, which says little: H₂'s release from silicon was 36% too high, and SiO₂'s typical barrier for H₂O matched a value that a model only extrapolates from the growth of cracks.", "known_errors": "In 14 such reactions of small molecules, all four functionals put the top too low against CCSD(T), by 0.16 to 0.23 eV on average (12 to 18%). So their agreement doesn't bound the error, and a rate may be 10³ to 10⁴ times too high at 25 °C, though tunnelling would raise the true one. Their energies of reaction were 0.03 to 0.05 eV off (4 to 8%). At 26 bonds in films, none of them a sulphide or selenide, our second DFT code agreed in r²SCAN+rVV10 to about 0.01 eV (1 to 2%). So did a 2×2×2 mesh, but for In₂O₃ and silicon's Si–Si, where it was 0.05 to 0.08 eV higher (3 to 13%). The search can miss the molecule's lowest pose near a bond, which leaves a barrier too low. The rest is by the learned potential. In a cell twice as wide, tops moved by 0.05 eV on average (3%) and products by 0.08 eV (13%), mostly down. The choice of random bonds leaves a typical value unsure by about 0.2 eV (11% of a top, and 27% of an energy of reaction), and a lowest value depends on these cells' few most strained bonds. The search is less sure in a film with a metal. In three of six such cases, twice the effort found a top or products 0.3 to 0.4 eV lower (about half the lowest values' mean size). It moved medians by up to 0.4 eV (45% of their mean size) for H₂O, and by up to 1.9 eV (160%) for HBr in Al₂O₃, so a large molecule's typical values in a dense film mean little.", "definitions": "The molecule H–Y splits across one of the film's bonds M–X, to give M–Y and X–H. Here M is Al, X is O, and Y is the molecule's other H. At a metal, Y usually ends among several cations, of which M is only one and needn't be the nearest, so a film's different bonds can give much the same products. Energies over the free gas include the strain of making room in a cell of fixed volume, which a surface would spare, and which can outweigh the bonds' own energies in a dense film or for a large molecule. The molecule reacts alone, inside the film. A second molecule, a surface, a charge or a radical can lower the barrier greatly. Other reactions, as where H goes to an atom that isn't bonded to M, weren't searched, and may be easier or end lower. These products too may lie lower once they have moved further apart. The top is the path's highest saddle, and the barrier counts from the lowest minimum found before it, which is usually the intact molecule near the bond or bound to M. Its way through the film to that minimum isn't included, and may be the slower step. The potential also proposed other forms of the molecule and of the products near the path's two ends, and the ways between those and the path weren't followed. The energy of reaction is that of the products' lowest form found. Where the film relaxed lower once the gas was taken away, energies count from that. Rates are for one bond, by harmonic transition-state theory, with no tunnelling or back reaction. Only the molecule, M, X and X's own H vibrate, none more softly than 60 cm⁻¹. A prefactor goes with the barrier as given, and so holds the zero-point term. The rate at 1 bar is the rate once there times the chance that a molecule is there, in equilibrium with an ideal gas, and free energies have each gas at 1 bar. The film needn't last at these temperatures.", "search": "The cells have 257 such bonds. The potential searched 24 at random, and 24 more whose tops or products were their cell's lowest in a quicker look at the rest. At the random ones it found a saddle at 12, products that didn't last at 8, the molecule splitting at another bond first at 3 and no path at 1. Those counts aren't DFT's. At each bond with a barrier the potential then tried eight more poses of the intact molecule, and any in which the film had moved far or settled was passed over. DFT relaxed the lowest if it looked likely to add at least 0.08 eV and a tenth to the barrier, beyond any lasting change of the film at the path's start. ", "summary_eV": {"the lowest top over the free gas": {"r²SCAN+rVV10": 0.89, "r²SCAN": 1.0, "rev-vdW-DF2": 0.99, "PBE0-D3(BJ)": 0.82, "note": "Of the 6 bonds studied, the molecule splits at another bond first at 1. M and X stay bonded."}, "the barrier at the bond with the lowest top": {"r²SCAN+rVV10": 0.91, "r²SCAN": 0.9, "rev-vdW-DF2": 0.95, "PBE0-D3(BJ)": 0.89, "note": "Of the 6 bonds studied, the molecule splits at another bond first at 1. M and X stay bonded."}, "the lowest energy of reaction": {"r²SCAN+rVV10": -0.04, "r²SCAN": 0.08, "rev-vdW-DF2": 0.03, "PBE0-D3(BJ)": -0.22, "note": "M and X stay bonded."}, "a typical top over the free gas": {"r²SCAN+rVV10": 2.26, "r²SCAN": 2.37, "rev-vdW-DF2": 2.31, "PBE0-D3(BJ)": 2.13, "note": "It's over 3 bonds. The potential found a path of this reaction's own at only 12 of 24 random bonds. M and X stay bonded at 2 of them."}, "a typical barrier": {"note": "None is given at a metal, where it would mostly measure dragging a bound molecule from another cation to a crowded bond."}, "a typical energy of reaction": {"r²SCAN+rVV10": 1.61, "r²SCAN": 1.73, "rev-vdW-DF2": 1.68, "PBE0-D3(BJ)": 1.41, "note": "It's over 3 bonds. The potential found a path of this reaction's own at only 12 of 24 random bonds. M and X stay bonded at 2 of them."}}, "methods_agree_on": {"the sign of the lowest energy of reaction": false, "the sign of a typical energy of reaction": true, "the order of the bonds' tops": false, "the order of their energies of reaction": true}, "bonds": [{"cell": 1, "atoms_M_and_X": [2, 53], "chosen_for": "being typical", "outcome": "The path has one saddle. The molecule rests on another atom than M, and the barrier includes its move from there, where it may split more easily.", "over_the_free_gas_and_the_bare_film_eV": {"before the top": {"r²SCAN+rVV10": 0.12, "r²SCAN": 0.25, "rev-vdW-DF2": 0.18, "PBE0-D3(BJ)": 0.1}, "top": {"r²SCAN+rVV10": 2.13, "r²SCAN": 2.26, "rev-vdW-DF2": 2.12, "PBE0-D3(BJ)": 2.11}, "products": {"r²SCAN+rVV10": 1.64, "r²SCAN": 1.75, "rev-vdW-DF2": 1.73, "PBE0-D3(BJ)": 1.44}}, "barrier_eV": {"r²SCAN+rVV10": 2.01, "r²SCAN": 2.01, "rev-vdW-DF2": 1.94, "PBE0-D3(BJ)": 2.01}, "r²SCAN+rVV10": {"zero-point_energies_to_add_eV": {"before the top": 0.14, "top": 0.16, "products": 0.23}, "top's_imaginary_wavenumber_with_the_rest_of_the_film_held_per_cm": 281, "bare_film": {"M's_neighbours_Å": "O 1.73, O 1.75, O 1.78, O 1.79", "X's_neighbours_Å": "Al 1.77, Al 1.78, La 2.52", "angles_at_X_from_M_degrees": [114, 122], "distances_Å": {"M–X": 1.78}, "Bader_charges": {"M": 2.48, "X": -1.63}, "gap_at_Γ_eV": {"r²SCAN+rVV10": 3.95, "PBE0-D3(BJ)": 5.87}}, "before the top": {"distances_Å": {"M–X": 1.78, "M–Y": 3.49, "Y–H": 0.75, "X–H": 2.3}, "Bader_charges": {"M": 2.48, "X": -1.63, "Y": -0.02, "H": 0.0}, "Y's_neighbours_Å": "H 0.75, La 2.61", "gap_at_Γ_eV": {"r²SCAN+rVV10": 3.97, "PBE0-D3(BJ)": 5.91}}, "top": {"distances_Å": {"M–X": 2.81, "M–Y": 1.78, "Y–H": 0.83, "X–H": 1.53}, "Bader_charges": {"M": 2.46, "X": -1.49, "Y": -0.3, "H": 0.18}, "other_bonds_changed": {"made": {"La–O(X)": 1}}, "gap_at_Γ_eV": {"r²SCAN+rVV10": 3.97, "PBE0-D3(BJ)": 5.89}}, "products": {"distances_Å": {"M–X": 3.34, "M–Y": 1.62, "Y–H": 1.3, "X–H": 0.99}, "Bader_charges": {"M": 2.43, "X": -1.48, "Y": -0.71, "H": 0.59}, "Y's_neighbours_Å": "Al 1.62, La 2.59", "other_bonds_changed": {"made": {"La–O(X)": 1}}, "gap_at_Γ_eV": {"r²SCAN+rVV10": 3.92, "PBE0-D3(BJ)": 5.86}}, "atoms_about_M_at_the_top_Å": "Al(M) 0.00 0.00 0.00; O 0.71 -1.18 0.98; O 0.29 1.50 0.76; O -1.62 0.02 -0.65; H(Y) 0.33 -0.28 -1.72; H(H) 1.11 -0.11 -1.49; O(X) 2.58 0.02 -1.10; Al -1.59 1.33 -1.89; O -0.04 1.95 -2.52; O 1.17 -2.57 -1.80; Al 2.67 -1.67 -1.60; La 2.53 2.16 -2.45; O 3.97 -2.48 -0.73; O 3.26 -1.75 -3.28; O 4.87 1.88 -1.31; La 5.35 -0.50 -0.37", "rates": {"25 °C": {"log10_prefactor_per_s": 12.2, "log10_rate_once_there_per_s": -21.8, "log10_rate_at_1_bar_per_s": -31.2, "its_range_over_the_methods": [-33.3, -30.8], "free_energy_of_reaction_eV": 2.17}, "400 °C": {"log10_prefactor_per_s": 12.3, "log10_rate_once_there_per_s": -2.7, "log10_rate_at_1_bar_per_s": -10.1, "its_range_over_the_methods": [-11.1, -10.0], "free_energy_of_reaction_eV": 2.66}, "900 °C": {"log10_prefactor_per_s": 12.3, "log10_rate_once_there_per_s": 3.6, "log10_rate_at_1_bar_per_s": -2.9, "its_range_over_the_methods": [-3.5, -2.9], "free_energy_of_reaction_eV": 3.32}}}}, {"cell": 1, "atoms_M_and_X": [11, 66], "chosen_for": "low products", "outcome": "By DFT, the molecule splits at another bond first, so only these products are given, as DFT relaxed them from the potential's. M and X stay bonded in the products.", "over_the_free_gas_and_the_bare_film_eV": {"products": {"r²SCAN+rVV10": -0.04, "r²SCAN": 0.08, "rev-vdW-DF2": 0.03, "PBE0-D3(BJ)": -0.22}}, "r²SCAN+rVV10": {"zero-point_energies_to_add_eV": {"products": 0.26}, "bare_film": {"M's_neighbours_Å": "O 1.71, O 1.73, O 1.78, O 1.79", "X's_neighbours_Å": "Al 1.71, La 2.41, La 2.47", "angles_at_X_from_M_degrees": [128, 130], "distances_Å": {"M–X": 1.71}, "Bader_charges": {"M": 2.46, "X": -1.54}, "gap_at_Γ_eV": {"r²SCAN+rVV10": 3.95, "PBE0-D3(BJ)": 5.87}}, "products": {"distances_Å": {"M–X": 1.83, "M–Y": 1.71, "Y–H": 3.27, "X–H": 0.99}, "Bader_charges": {"M": 2.46, "X": -1.49, "Y": -0.72, "H": 0.64}, "Y's_neighbours_Å": "Al 1.71, La 2.34, La 2.37", "other_bonds_changed": {"made": {"Al–O": 1, "La–O": 1, "La–H(Y)": 2}, "parted": {"La–O": 1}}, "gap_at_Γ_eV": {"r²SCAN+rVV10": 4.06, "PBE0-D3(BJ)": 5.99}}, "atoms_about_M_in_the_products_Å": "Al(M) 0.00 0.00 0.00; H(Y) 1.48 -0.50 0.70; O 0.88 0.17 -1.54; O -0.93 -1.53 0.05; O(X) -0.13 0.99 1.53; O -1.35 0.89 -0.89; H(H) -1.00 1.48 1.52; Al -0.74 0.67 -2.61; Al -1.43 -2.04 1.64; Al -2.37 2.26 -0.43; La 3.08 -0.59 -1.05; O -2.58 1.93 1.29; O -2.35 -0.80 2.48; La 2.16 1.94 2.13; O 3.24 1.71 -0.02; La 2.18 -2.36 1.92; O 2.09 -0.40 3.23; La -0.19 -0.12 3.98; Al -3.43 0.53 2.04; O 4.12 -1.23 1.03", "rates": {"25 °C": {"free_energy_of_reaction_eV": 0.53}, "400 °C": {"free_energy_of_reaction_eV": 1.05}, "900 °C": {"free_energy_of_reaction_eV": 1.75}}}}, {"cell": 1, "atoms_M_and_X": [13, 57], "chosen_for": "a low top", "outcome": "The path has one saddle. The barrier counts from another minimum of the molecule's, which lies 0.10 eV under the path's start. The molecule rests on another atom than M, and the barrier includes its move from there, where it may split more easily. The products' lowest form is 0.37 eV under the path's own end. M and X stay bonded in the products.", "over_the_free_gas_and_the_bare_film_eV": {"before the top": {"r²SCAN+rVV10": 0.16, "r²SCAN": 0.27, "rev-vdW-DF2": 0.26, "PBE0-D3(BJ)": 0.08}, "top": {"r²SCAN+rVV10": 1.01, "r²SCAN": 1.13, "rev-vdW-DF2": 1.16, "PBE0-D3(BJ)": 0.92}, "products": {"r²SCAN+rVV10": 0.32, "r²SCAN": 0.44, "rev-vdW-DF2": 0.47, "PBE0-D3(BJ)": 0.18}}, "barrier_eV": {"r²SCAN+rVV10": 0.85, "r²SCAN": 0.86, "rev-vdW-DF2": 0.9, "PBE0-D3(BJ)": 0.84}, "r²SCAN+rVV10": {"zero-point_energies_to_add_eV": {"before the top": 0.14, "top": 0.09, "products": 0.21}, "top's_imaginary_wavenumber_with_the_rest_of_the_film_held_per_cm": 306, "bare_film": {"M's_neighbours_Å": "O 1.74, O 1.76, O 1.76, O 1.79", "X's_neighbours_Å": "Al 1.76, La 2.51, La 2.70, La 2.75", "angles_at_X_from_M_degrees": [84, 123, 131], "distances_Å": {"M–X": 1.76}, "Bader_charges": {"M": 2.47, "X": -1.55}, "gap_at_Γ_eV": {"r²SCAN+rVV10": 3.95, "PBE0-D3(BJ)": 5.87}}, "before the top": {"distances_Å": {"M–X": 1.76, "M–Y": 3.47, "Y–H": 0.75, "X–H": 4.29}, "Bader_charges": {"M": 2.47, "X": -1.54, "Y": -0.03, "H": 0.0}, "Y's_neighbours_Å": "H 0.75, La 2.69", "other_bonds_changed": {"made": {"La–O": 1}, "parted": {"La–O": 1}}, "gap_at_Γ_eV": {"r²SCAN+rVV10": 3.95, "PBE0-D3(BJ)": 5.87}}, "top": {"distances_Å": {"M–X": 1.81, "M–Y": 2.28, "Y–H": 1.1, "X–H": 1.16}, "Bader_charges": {"M": 2.48, "X": -1.44, "Y": -0.52, "H": 0.4}, "other_bonds_changed": {"made": {"La–O": 1}, "parted": {"La–O": 1}}, "gap_at_Γ_eV": {"r²SCAN+rVV10": 3.99, "PBE0-D3(BJ)": 5.77}}, "products": {"distances_Å": {"M–X": 1.86, "M–Y": 1.85, "Y–H": 2.64, "X–H": 1.01}, "Bader_charges": {"M": 2.48, "X": -1.49, "Y": -0.71, "H": 0.63}, "Y's_neighbours_Å": "Al 1.85, La 2.43, La 2.64", "other_bonds_changed": {"made": {"La–O": 1, "La–H(Y)": 1}, "parted": {"La–O": 1}}, "gap_at_Γ_eV": {"r²SCAN+rVV10": 3.95, "PBE0-D3(BJ)": 5.74}}, "atoms_about_M_at_the_top_Å": "Al(M) 0.00 0.00 0.00; O -0.59 0.40 -1.58; O -0.79 -1.49 0.39; O -0.27 1.40 1.07; O(X) 1.79 -0.02 -0.31; H(H) 1.69 -0.34 0.80; H(Y) 1.28 -0.66 1.77; La 1.01 -0.29 -3.00; La 0.46 -3.08 1.86; O 2.15 -3.08 0.33; O 3.26 0.93 2.19; La 3.78 1.62 -0.30; La 1.47 1.33 3.65; La 3.82 -1.61 1.25; O 2.38 -2.45 3.15", "rates": {"25 °C": {"log10_prefactor_per_s": 13.4, "log10_rate_once_there_per_s": -1.0, "log10_rate_at_1_bar_per_s": -11.0, "its_range_over_the_methods": [-13.5, -9.5], "free_energy_of_reaction_eV": 0.85}, "400 °C": {"log10_prefactor_per_s": 12.8, "log10_rate_once_there_per_s": 6.4, "log10_rate_at_1_bar_per_s": -1.2, "its_range_over_the_methods": [-2.4, -0.6], "free_energy_of_reaction_eV": 1.36}, "900 °C": {"log10_prefactor_per_s": 12.5, "log10_rate_once_there_per_s": 8.8, "log10_rate_at_1_bar_per_s": 2.1, "its_range_over_the_methods": [1.5, 2.5], "free_energy_of_reaction_eV": 2.04}}}, "doubts": ["Some of these results are doubtful; see the notes after them."], "notes_on_the_results": {"doubts": ["The path's stretches weren't all joined by saddles' own descents, so it may have a further hump."]}}, {"cell": 3, "atoms_M_and_X": [5, 91], "chosen_for": "being typical", "outcome": "The path has one saddle. The barrier counts from another minimum of the molecule's, which lies 0.29 eV under the path's start. The molecule rests on another atom than M, and the barrier includes its move from there, where it may split more easily. M and X stay bonded in the products.", "over_the_free_gas_and_the_bare_film_eV": {"before the top": {"r²SCAN+rVV10": 0.67, "r²SCAN": 0.79, "rev-vdW-DF2": 0.73, "PBE0-D3(BJ)": 0.61}, "top": {"r²SCAN+rVV10": 2.2, "r²SCAN": 2.3, "rev-vdW-DF2": 2.25, "PBE0-D3(BJ)": 2.05}, "products": {"r²SCAN+rVV10": 1.59, "r²SCAN": 1.7, "rev-vdW-DF2": 1.65, "PBE0-D3(BJ)": 1.41}}, "barrier_eV": {"r²SCAN+rVV10": 1.53, "r²SCAN": 1.51, "rev-vdW-DF2": 1.53, "PBE0-D3(BJ)": 1.43}, "r²SCAN+rVV10": {"zero-point_energies_to_add_eV": {"before the top": 0.2, "top": 0.15, "products": 0.25}, "top's_imaginary_wavenumber_with_the_rest_of_the_film_held_per_cm": 680, "bare_film": {"M's_neighbours_Å": "O 1.71, O 1.72, O 1.76, O 1.77", "X's_neighbours_Å": "Al 1.76, Al 1.81, La 2.48", "angles_at_X_from_M_degrees": [113, 125], "distances_Å": {"M–X": 1.76}, "Bader_charges": {"M": 2.46, "X": -1.62}, "gap_at_Γ_eV": {"r²SCAN+rVV10": 4.15, "PBE0-D3(BJ)": 6.04}}, "before the top": {"distances_Å": {"M–X": 1.76, "M–Y": 4.33, "Y–H": 0.75, "X–H": 5.21}, "Bader_charges": {"M": 2.46, "X": -1.62, "Y": -0.06, "H": 0.01}, "Y's_neighbours_Å": "H 0.75, La 2.50, La 2.58", "other_bonds_changed": {"made": {"La–H(Y)": 1}}, "gap_at_Γ_eV": {"r²SCAN+rVV10": 4.21, "PBE0-D3(BJ)": 6.11}}, "top": {"distances_Å": {"M–X": 1.85, "M–Y": 2.17, "Y–H": 1.2, "X–H": 1.1}, "Bader_charges": {"M": 2.46, "X": -1.5, "Y": -0.56, "H": 0.48}, "other_bonds_changed": {"made": {"La–H(Y)": 2}}, "gap_at_Γ_eV": {"r²SCAN+rVV10": 4.13, "PBE0-D3(BJ)": 5.88}}, "products": {"distances_Å": {"M–X": 1.87, "M–Y": 1.88, "Y–H": 2.22, "X–H": 1.02}, "Bader_charges": {"M": 2.46, "X": -1.53, "Y": -0.7, "H": 0.63}, "Y's_neighbours_Å": "Al 1.88, La 2.31, La 2.37", "other_bonds_changed": {"made": {"La–H(Y)": 2, "La–O": 1}}, "gap_at_Γ_eV": {"r²SCAN+rVV10": 3.99, "PBE0-D3(BJ)": 5.74}}, "atoms_about_M_at_the_top_Å": "Al(M) 0.00 0.00 0.00; O 1.32 0.52 0.97; O -1.56 0.25 0.67; O 0.39 0.80 -1.51; O(X) 0.36 -1.81 -0.10; H(H) -0.65 -1.70 -0.53; H(Y) -1.27 -1.11 -1.36; Al -0.52 0.63 -3.03; O 1.49 -1.74 2.42; Al 1.08 -2.98 1.18; La -3.40 -0.30 -1.01; O -2.21 1.02 -2.82; O -2.53 -2.86 -0.23; O -0.35 -0.96 -3.76; La -0.56 -3.10 -2.29; O -0.53 -3.66 1.60; O 2.65 -3.37 0.29", "rates": {"25 °C": {"log10_prefactor_per_s": 13.6, "log10_rate_once_there_per_s": -12.2, "log10_rate_at_1_bar_per_s": -32.0, "its_range_over_the_methods": [-33.8, -29.5], "free_energy_of_reaction_eV": 2.15}, "400 °C": {"log10_prefactor_per_s": 13.2, "log10_rate_once_there_per_s": 1.8, "log10_rate_at_1_bar_per_s": -10.6, "its_range_over_the_methods": [-11.4, -9.5], "free_energy_of_reaction_eV": 2.67}, "900 °C": {"log10_prefactor_per_s": 13.0, "log10_rate_once_there_per_s": 6.4, "log10_rate_at_1_bar_per_s": -3.4, "its_range_over_the_methods": [-3.8, -2.7], "free_energy_of_reaction_eV": 3.38}}}}, {"cell": 3, "atoms_M_and_X": [7, 59], "chosen_for": "a low top", "outcome": "The path has one saddle. M and X stay bonded in the products.", "over_the_free_gas_and_the_bare_film_eV": {"before the top": {"r²SCAN+rVV10": -0.02, "r²SCAN": 0.1, "rev-vdW-DF2": 0.03, "PBE0-D3(BJ)": -0.08}, "top": {"r²SCAN+rVV10": 0.89, "r²SCAN": 1.0, "rev-vdW-DF2": 0.99, "PBE0-D3(BJ)": 0.82}, "products": {"r²SCAN+rVV10": 0.49, "r²SCAN": 0.61, "rev-vdW-DF2": 0.63, "PBE0-D3(BJ)": 0.32}}, "barrier_eV": {"r²SCAN+rVV10": 0.91, "r²SCAN": 0.9, "rev-vdW-DF2": 0.95, "PBE0-D3(BJ)": 0.89}, "r²SCAN+rVV10": {"zero-point_energies_to_add_eV": {"before the top": 0.11, "top": 0.11, "products": 0.24}, "top's_imaginary_wavenumber_with_the_rest_of_the_film_held_per_cm": 907, "bare_film": {"M's_neighbours_Å": "O 1.78, O 1.78, O 1.78, O 1.79", "X's_neighbours_Å": "Al 1.78, Al 1.90, Al 2.06, La 2.67", "angles_at_X_from_M_degrees": [91, 92, 175], "distances_Å": {"M–X": 1.78}, "Bader_charges": {"M": 2.47, "X": -1.65}, "gap_at_Γ_eV": {"r²SCAN+rVV10": 4.15, "PBE0-D3(BJ)": 6.04}}, "before the top": {"distances_Å": {"M–X": 1.78, "M–Y": 3.21, "Y–H": 0.75, "X–H": 2.88}, "Bader_charges": {"M": 2.47, "X": -1.64, "Y": 0.03, "H": -0.05}, "Y's_neighbours_Å": "H 0.75", "gap_at_Γ_eV": {"r²SCAN+rVV10": 4.21, "PBE0-D3(BJ)": 6.1}}, "top": {"distances_Å": {"M–X": 1.97, "M–Y": 1.81, "Y–H": 1.03, "X–H": 1.24}, "Bader_charges": {"M": 2.47, "X": -1.52, "Y": -0.54, "H": 0.4}, "gap_at_Γ_eV": {"r²SCAN+rVV10": 4.22, "PBE0-D3(BJ)": 6.12}}, "products": {"distances_Å": {"M–X": 2.01, "M–Y": 1.67, "Y–H": 1.84, "X–H": 0.98}, "Bader_charges": {"M": 2.45, "X": -1.51, "Y": -0.72, "H": 0.63}, "Y's_neighbours_Å": "Al 1.67, La 2.43", "other_bonds_changed": {"made": {"La–H(Y)": 1}}, "gap_at_Γ_eV": {"r²SCAN+rVV10": 4.2, "PBE0-D3(BJ)": 6.08}}, "atoms_about_M_at_the_top_Å": "Al(M) 0.00 0.00 0.00; O -0.51 -1.58 -0.63; O 1.73 0.04 -0.43; O -0.42 1.53 -0.81; H(Y) 0.54 0.35 1.69; H(H) -0.48 0.43 1.71; O(X) -1.57 0.37 1.13; Al -2.04 2.04 -0.04; O -0.04 -2.04 2.53; La 2.59 -1.51 1.38; La -2.15 -2.26 1.30; O -1.67 3.21 1.30; Al -3.18 0.68 2.11; O 1.68 2.83 2.11; O -3.67 1.31 0.38; O -2.25 0.13 3.67", "rates": {"25 °C": {"log10_prefactor_per_s": 12.2, "log10_rate_once_there_per_s": -3.1, "log10_rate_at_1_bar_per_s": -9.3, "its_range_over_the_methods": [-11.3, -8.2], "free_energy_of_reaction_eV": 1.04}, "400 °C": {"log10_prefactor_per_s": 12.0, "log10_rate_once_there_per_s": 5.2, "log10_rate_at_1_bar_per_s": -0.5, "its_range_over_the_methods": [-1.4, 0.0], "free_energy_of_reaction_eV": 1.53}, "900 °C": {"log10_prefactor_per_s": 11.8, "log10_rate_once_there_per_s": 7.9, "log10_rate_at_1_bar_per_s": 2.5, "its_range_over_the_methods": [2.0, 2.8], "free_energy_of_reaction_eV": 2.2}}}}, {"cell": 3, "atoms_M_and_X": [11, 91], "chosen_for": "being typical", "outcome": "The path has one saddle. The molecule rests on another atom than M, and the barrier includes its move from there, where it may split more easily. M and X stay bonded in the products.", "over_the_free_gas_and_the_bare_film_eV": {"before the top": {"r²SCAN+rVV10": 0.9, "r²SCAN": 1.01, "rev-vdW-DF2": 0.96, "PBE0-D3(BJ)": 0.82}, "top": {"r²SCAN+rVV10": 2.46, "r²SCAN": 2.55, "rev-vdW-DF2": 2.55, "PBE0-D3(BJ)": 2.22}, "products": {"r²SCAN+rVV10": 1.62, "r²SCAN": 1.72, "rev-vdW-DF2": 1.68, "PBE0-D3(BJ)": 1.38}}, "barrier_eV": {"r²SCAN+rVV10": 1.55, "r²SCAN": 1.54, "rev-vdW-DF2": 1.58, "PBE0-D3(BJ)": 1.4}, "r²SCAN+rVV10": {"zero-point_energies_to_add_eV": {"before the top": 0.22, "top": 0.15, "products": 0.22}, "top's_imaginary_wavenumber_with_the_rest_of_the_film_held_per_cm": 711, "bare_film": {"M's_neighbours_Å": "O 1.81, O 1.82, O 1.83, O 1.86, O 2.06", "X's_neighbours_Å": "Al 1.76, Al 1.81, La 2.48", "angles_at_X_from_M_degrees": [114, 125], "distances_Å": {"M–X": 1.81}, "Bader_charges": {"M": 2.5, "X": -1.62}, "gap_at_Γ_eV": {"r²SCAN+rVV10": 4.15, "PBE0-D3(BJ)": 6.04}}, "before the top": {"distances_Å": {"M–X": 1.81, "M–Y": 2.23, "Y–H": 0.76, "X–H": 3.06}, "Bader_charges": {"M": 2.5, "X": -1.62, "Y": -0.02, "H": -0.04}, "Y's_neighbours_Å": "H 0.76, La 2.33, La 2.71", "other_bonds_changed": {"made": {"La–H(Y)": 1}}, "gap_at_Γ_eV": {"r²SCAN+rVV10": 4.2, "PBE0-D3(BJ)": 6.08}}, "top": {"distances_Å": {"M–X": 1.89, "M–Y": 2.13, "Y–H": 1.25, "X–H": 1.08}, "Bader_charges": {"M": 2.5, "X": -1.51, "Y": -0.56, "H": 0.5}, "other_bonds_changed": {"made": {"La–H(Y)": 2}}, "gap_at_Γ_eV": {"r²SCAN+rVV10": 3.84, "PBE0-D3(BJ)": 5.59}}, "products": {"distances_Å": {"M–X": 1.91, "M–Y": 1.8, "Y–H": 2.5, "X–H": 1.06}, "Bader_charges": {"M": 2.5, "X": -1.55, "Y": -0.69, "H": 0.63}, "Y's_neighbours_Å": "Al 1.80, La 2.53, La 2.53, La 2.59", "other_bonds_changed": {"made": {"La–H(Y)": 2}}, "gap_at_Γ_eV": {"r²SCAN+rVV10": 3.89, "PBE0-D3(BJ)": 5.63}}, "atoms_about_M_at_the_top_Å": "Al(M) 0.00 0.00 0.00; O 0.43 1.26 1.25; O -1.70 -0.44 0.58; O 1.51 -0.38 -1.03; H(H) -1.26 0.20 -1.38; O 0.49 -1.55 0.94; O(X) -0.74 1.14 -1.31; H(Y) -1.11 -1.03 -1.49; Al -1.08 -1.19 2.12; Al 1.87 -1.91 -0.17; Al -1.10 2.89 -1.26; O 0.17 3.49 -0.29; O 0.36 -1.19 -3.41; La -3.16 -2.06 -0.67; O -3.53 0.32 -1.69; La -1.70 -0.02 -3.56; O -2.71 3.21 -0.79; O -1.53 -3.91 -0.85; La -0.25 -3.31 -2.76; O -2.50 -2.23 -3.03; O -0.74 3.62 -2.81", "rates": {"25 °C": {"log10_prefactor_per_s": 13.9, "log10_rate_once_there_per_s": -12.4, "log10_rate_at_1_bar_per_s": -36.4, "its_range_over_the_methods": [-38.1, -32.4], "free_energy_of_reaction_eV": 2.15}, "400 °C": {"log10_prefactor_per_s": 13.4, "log10_rate_once_there_per_s": 1.7, "log10_rate_at_1_bar_per_s": -12.6, "its_range_over_the_methods": [-13.3, -10.8], "free_energy_of_reaction_eV": 2.67}, "900 °C": {"log10_prefactor_per_s": 13.2, "log10_rate_once_there_per_s": 6.5, "log10_rate_at_1_bar_per_s": -4.5, "its_range_over_the_methods": [-4.9, -3.5], "free_energy_of_reaction_eV": 3.38}}}}], "run_times": ["r²SCAN+rVV10 relaxation of the film alone, in VASP, 3 runs (105 atoms): 484 to 6,739 s each on 16 vCPUs (AMD EPYC, Intel Xeon).", "a search for the reaction's paths with the learned potential PET-MAD and D3(BJ), 3 runs (107 atoms): 5,750 to 7,438 s each on 8 vCPUs (Intel Xeon).", "r²SCAN+rVV10 search for the saddle and its two sides, in VASP, with the learned potential PET-MAD choosing the steps, 6 runs (107 atoms): 3,770 to 24,158 s each on 16 vCPUs (AMD EPYC, Intel Xeon).", "r²SCAN+rVV10 relaxation of the products, in VASP, with the learned potential PET-MAD choosing the steps, 6 runs (107 atoms): 479 to 788 s each on 16 vCPUs (AMD EPYC, Intel Xeon).", "r²SCAN+rVV10 relaxation of the film once the gas is taken out, in VASP, with the learned potential PET-MAD choosing the steps, 6 runs (105 atoms): 659 to 1,342 s each on 16 vCPUs (AMD EPYC, Intel Xeon).", "a search for the molecule's other poses with the learned potential PET-MAD and D3(BJ), 5 runs (107 atoms): 66 to 101 s each on 4 vCPUs (AMD EPYC, Intel Xeon).", "single points in r²SCAN+rVV10, then rev-vdW-DF2, then r²SCAN, then PBE0-D3(BJ), in VASP, 19 runs (2 to 107 atoms): 162 to 10,665 s each on 16 vCPUs (AMD EPYC, Intel Xeon).", "r²SCAN+rVV10 vibrations of the reacting atoms, by finite differences, in VASP, 22 runs (105 to 107 atoms): 1,225 to 3,491 s each on 16 vCPUs (AMD EPYC, Intel Xeon).", "r²SCAN+rVV10 single points with no spin, opposed spins and as a triplet, in VASP, 11 runs (107 atoms): 1,259 to 5,586 s each on 16 vCPUs (AMD EPYC, Intel Xeon).", "r²SCAN+rVV10 relaxation of the intact molecule, in VASP, with the learned potential PET-MAD choosing the steps (107 atoms): 288 s on 16 vCPUs (AMD EPYC).", "r²SCAN+rVV10 relaxation and vibrations of the free gas, in VASP (2 atoms): 198 s on 16 vCPUs (AMD EPYC)."]}